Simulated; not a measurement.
{"formula": "MgZnSeS", "space_group": "R3m", "property": "point defect", "of": {"defect": "Se vacancy"}, "method": {"name": "DD-RSH-CAM supercell at one k-point, with the atoms held where r²SCAN left them after a search in PBEsol, and corrected for its size", "program": "VASP 6.6.1, with our DFT code for the band gap and the permittivities, and pydefect 0.10.1 for the correction", "known_error": "Seven anion vacancies' levels were 0.2 eV from measured ones on average."}, "notes": ["Charges from +2 to −4 were calculated, in a supercell of 48 atoms whose images lie 10.6 Å apart. There, at one mean-value k-point, away from Γ, VASP relaxed 19 defect structures with PBEsol, and then, with r²SCAN, the best at each charge that the defect held. A relaxation stops, often at its first step in the second functional, once it is predicted to gain under 4 meV more in the first or 8 meV in the second, and that gain is counted. One that runs out of steps may have up to 50 meV left. The size correction (after Kumagai and Oba) uses a static permittivity of 7.6 to 7.9 by axis.", "The remaining notes are on the crystal's structure and ground state.", "The gap in r²SCAN is typically 20 to 30% too narrow, by our tests."], "caution": "Some of these results are doubtful; see the notes after them.", "values": {"host_band_gap_eV": 3.86, "stable_charges": [2, 0, -1, -2], "transition_levels": [{"charges": "+2/0", "above_valence_band_eV": 2.26, "below_conduction_band_eV": 1.61}, {"charges": "0/-1", "above_valence_band_eV": 3.41, "below_conduction_band_eV": 0.45}, {"charges": "-1/-2", "above_valence_band_eV": 3.55, "below_conduction_band_eV": 0.31}]}, "structure": {"cell": {"a": 4.011, "c": 19.619}, "sites": [["Mg", "3a", 0, 0, 0], ["Zn", "3a", 0, 0, 0.4923], ["Se", "3a", 0, 0, 0.8683], ["S", "3a", 0, 0, 0.3731]], "relaxed_in": "r²SCAN", "starting_structure": "a calculated one from the Alexandria database"}, "ground_state": {"method": "r²SCAN", "program": "our DFT code", "energy_above_hull_meV_per_atom": 26, "magnetic_order": "none"}, "notes_on_the_results": {"notes": ["VASP then ran DD-RSH-CAM on six of the defect's structures and on the perfect cell, with the atoms held. Those are the states that were stable in r²SCAN or might become so, and the hybrid hasn't tested any other charge. The valence-band top is the perfect cell's highest level, moved by r²SCAN's step from its k-point to the true top, and the gap of 3.9 eV is DD-RSH-CAM's by our DFT code. DD-RSH-CAM's share of exact exchange falls from 100% at short range to 20% at long range, which is the inverse of the crystal's electronic permittivity, and is half way between at 0.4 Å.", "As the Fermi level rises through the gap, the defect's charge goes from +2 to 0, then −1, then −2. (+2/0) lies 2.26 eV above the valence-band top and 1.61 eV below the conduction-band bottom. It takes more than one electron at once (negative U), and there the charge +1 lies 0.28 eV higher. (0/−1) lies 3.41 eV above the valence-band top and 0.45 eV below the conduction-band bottom. (−1/−2) lies 3.55 eV above the valence-band top and 0.31 eV below the conduction-band bottom.", "Counting from the valence-band top, the study from r²SCAN's energies, in HSE06's gap of 3.0 eV, has (+2/0) at 1.70 eV; (0/−1) at 2.76 eV; (−1/−2) at 2.84 eV. That puts (+2/0) 1.32 eV, (0/−1) 0.26 eV and (−1/−2) 0.18 eV below HSE06's conduction-band bottom.", "At a charge of +2, its 3 nearest Zn (at first 2.46 Å away) move about 0.6 Å outwards, and its nearest Mg (at first 2.58 Å away) moves about 0.7 Å outwards. At a charge of 0, its 3 nearest Zn (at first 2.46 Å away) move by up to 0.5 Å outwards and 0.7 Å inwards, and its nearest Mg (at first 2.58 Å away) moves about 0.25 Å inwards. At a charge of −1, with one unpaired electron and 53% of the atoms' spin on two Zn, its 3 nearest Zn (at first 2.46 Å away) move by 0.4 to 0.8 Å inwards, and its nearest Mg (at first 2.58 Å away) moves about 0.35 Å inwards. At a charge of −2, its 3 nearest Zn (at first 2.46 Å away) move by 0.4 to 0.7 Å inwards, and its nearest Mg (at first 2.58 Å away) moves about 0.4 Å inwards.", "The charge −1 is stable by only 0.07 eV, which is within this method's error, so it may not be stable at all."]}, "run_times": {"this_property": ["Our DFT code, r²SCAN DFPT permittivity and Born charges with their ground state (4 atoms, 196 k-points, further k-points of its own for the field's response): 22 s on 4 vCPUs (AMD EPYC).", "Our DFT code, RPA@r²SCAN dielectric matrix at one q-point with its ground state (4 atoms, 4 k-points, 818 empty bands, 150 eV screening cutoff): 8 s on 4 vCPUs (AMD EPYC).", "Our DFT code, DD-RSH-CAM single point (4 atoms, 108 k-points): 15 s on 16 vCPUs (AMD EPYC).", "Our DFT code, r²SCAN single point (4 atoms, 108 k-points): 4 s on 4 vCPUs (AMD EPYC).", "Our DFT code, HSE06 single point (4 atoms, 108 k-points): 11 s on 16 vCPUs (AMD EPYC).", "Our DFT code, r²SCAN single point with band energies (4 atoms, 196 k-points, bands at 4 k-points): 5 s on 4 vCPUs (AMD EPYC).", "Our DFT code, r²SCAN DFPT Γ-point phonons, permittivity and Born charges with their ground state (4 atoms, 196 k-points, further k-points of its own for the field's response): 27 s on 4 vCPUs (AMD EPYC).", "pydefect, finite-size charge corrections, 27 runs: 1 to 4 s each on 4 vCPUs, summing to 66 s.", "Its runs, timed or not, include those on the perfect crystal, and the semilocal search for the defect's structures."]}}